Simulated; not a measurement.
{"formula": "Ca6Ag2Ga", "space_group": "Fmmm", "property": "Bader charges", "method": {"name": "r²SCAN, with Bader's analysis of the density", "program": "our DFT code", "known_error": "In our tests on over 100 crystals, our DFT code's and VASP's mean charges of an element differed by 0.01 e in the median, and by about 0.3 e at most, in perchlorates, where our DFT code's match a calculation with all the electrons."}, "notes": ["A Bader charge is not an oxidation state: in a salt it's usually smaller, and in an alloy it also counts how the atoms share the space.", "Our own script averages the atoms' charges, and gives any maximum of the density on a bond between two like atoms of a non-metal or metalloid to those atoms.", "Electrons between the atoms, as in an electride, count as an atom's unless the density has a maximum there."], "structure": {"cell": {"a": 5.259, "b": 13.308, "c": 15.756}, "sites": [["Ca", "8h", 0, 0.3668, 0], ["Ca", "16m", 0, 0.1335, 0.1658], ["Ag", "8i", 0, 0, 0.3351], ["Ga", "4a", 0, 0, 0]], "relaxed_in": "r²SCAN", "starting_structure": "a calculated one from the Alexandria database"}, "values": {"mean_charges_e": {"Ca": 1.17, "Ag": -2.35, "Ga": -2.31}, "mean_basin_volumes_Å3": {"Ca": 19.7, "Ag": 54.0, "Ga": 49.8}}, "ground_state": {"method": "r²SCAN", "program": "our DFT code", "energy_above_hull_meV_per_atom": 38, "magnetic_order": "none"}, "run_times": {"this_property": ["Our DFT code, r²SCAN single point with Bader charges (9 atoms, 320 k-points): 34 s on 4 vCPUs (AMD EPYC)."]}}